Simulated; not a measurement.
{"formula": "Cs2HfBr6", "space_group": "Fm-3m", "property": "electric field gradients and quadrupole couplings", "method": {"name": "r²SCAN+rVV10", "program": "dft", "known_error": "In our tests on 74 crystals, 83 quadrupole couplings of various elements lay typically 10% from the measured ones, and within 25% four times in five, though small ones can be far off."}, "notes": ["The gradients are for atoms at rest. Vzz is the tensor's principal value of largest size. A coupling is the size of eQVzz/h, for the isotope's tabulated quadrupole moment Q (Stone, IAEA, INDC(NDS)-0833, 2021).", "Spin–orbit coupling is left out, which can move the gradients at and beside Hf. In our tests it moved some heavy elements' by next to nothing, and Bi's in Bi₂Se₃ by over half.", "The remaining notes are on the crystal's structure and ground state.", "The gap of a halide in r²SCAN+rVV10 is typically 25 to 35% too narrow, by our tests.", "With spin–orbit coupling a gap in r²SCAN+rVV10 is usually too narrow, so it needn't be nearer the real one than the gap without."], "structure": {"cell": {"a": 10.764}, "sites": [["Cs", "8c", 0.25, 0.25, 0.25], ["Hf", "4a", 0, 0, 0], ["Br", "24e", 0.2427, 0, 0]], "relaxed_in": "r²SCAN+rVV10", "starting_structure": "a calculated one from the Materials Project"}, "values": {"sites": {"Cs": {"Vzz_1e21_V_per_m2": 0.0}, "Hf": {"Vzz_1e21_V_per_m2": 0.0}, "Br": {"Vzz_1e21_V_per_m2": 12.7, "asymmetry": 0.0, "Vzz_axis": "along ⟨100⟩ (towards a neighbouring Hf)", "isotope": "79Br", "quadrupole_coupling_size_MHz": 95.1, "highest_NQR_line_MHz": 47.6}}}, "ground_state": {"method": "r²SCAN+rVV10", "program": "dft", "energy_above_hull_meV_per_atom": 0, "magnetic_order": "none"}, "notes_on_the_results": {"notes": ["Among the atoms of Br, Vzz lies along 3 different directions.", "By Löwdin's projections, Br's p orbital along the axis of Vzz holds 1.72 electrons, and the two across it 1.81 each on average. These counts move charge from anions to cations, so they compare only between sites with like neighbours, and to about 0.03 electron. In our tests an imbalance of under 0.2 electron followed the gradient poorly."]}, "run_times": {"this_property": ["r²SCAN+rVV10 single point with electric field gradients (9 atoms, 5×5×5 k-mesh): 14 s on 4 vCPUs (Intel Xeon).", "r²SCAN+rVV10 single point (9 atoms, 5×5×5 k-mesh): 13 s on 4 vCPUs (Intel Xeon).", "Together these used 1.8 vCPU-minutes."]}}